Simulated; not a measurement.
{"formula": "AgIn2Sn", "space_group": "P-3m1", "property": "orbital make-up of the electronic states", "method": {"name": "r²SCAN, with Löwdin's projections of the states", "program": "our DFT code", "known_error": "In our tests on 61 crystals, our DFT code and VASP agreed within 0.05 eV on a centre and 1 point on a share nine times in ten, but another choice of orbitals often changes a share by 10 to 60% of itself, and typically moves a centre by 0.1 eV, or by 0.3 for an early metal's d and 0.7 for a metal's p."}, "notes": ["Our DFT code projects the states on free atoms' orbitals, made orthogonal by Löwdin's method, and our own script averages over energy, so counts and shares are approximate.", "A shell's centre is the mean energy of the middle 80% of its filled states, over all its element's atoms, and its marks are the means around their 10% and 90% points. Its count includes its share of the bonds, so a formally empty shell has one too.", "Energies are from the Fermi level, and states are counted down to −12 eV, or −17 for In 5s, In 5p, Sn 5s and Sn 5p. A shell may have gaps between its marks, so its centre is a mean and needn't be a level. Weight in a distant band can pull a mark far out, and the centre too.", "Densities of states are of both spins, and are converged to about 5%, except beside narrow peaks and in dips. Those at the Fermi level are averaged over about 0.1 eV, so beside a steep edge they take in its tail.", "The rest of the states lies in shells that aren't named, such as most elements' outer s, or in no orbital, as between the atoms. Most metals' empty p shells aren't projected on, so their neighbours' counts and shares take in part of that weight.", "These states are calculated without spin–orbit coupling, which would split In 5p and Sn 5p.", "The remaining notes are on the crystal's structure and ground state.", "r²SCAN puts grey tin, the reference for Sn, about 0.1 eV per atom too far below white tin, the metal (against the real difference in Mehl et al., arXiv:2010.07168). So a metal's formation energy can be about 0.1 eV too high for each Sn atom, as our fit to measured intermetallics also finds, with a wide scatter. That changes its energy above the hull only where elemental Sn is a competing phase."], "structure": {"cell": {"a": 4.575, "c": 5.693}, "sites": [["Ag", "1a", 0, 0, 0], ["In", "2d", "1/3", "2/3", 0.2168], ["Sn", "1b", 0, 0, 0.5]], "relaxed_in": "r²SCAN", "starting_structure": "a calculated one from the Alexandria database"}, "values": {"filled_shells": {"Ag 4d": {"electrons_per_atom": 9.7, "centre_eV": -5.53, "lower_mark_eV": -6.3, "upper_mark_eV": -4.5}, "In 5s": {"electrons_per_atom": 1.3, "centre_eV": -5.08, "lower_mark_eV": -8.3, "upper_mark_eV": -1.2}, "In 5p": {"electrons_per_atom": 1.8, "centre_eV": -3.22, "lower_mark_eV": -8.0, "upper_mark_eV": -0.5}, "Sn 5s": {"electrons_per_atom": 1.4, "centre_eV": -7.33, "lower_mark_eV": -9.5, "upper_mark_eV": -2.1}, "Sn 5p": {"electrons_per_atom": 2.7, "centre_eV": -3.15, "lower_mark_eV": -6.7, "upper_mark_eV": -0.6}}, "states_at_the_fermi_level_per_eV_per_atom": 0.43, "mean_states_per_eV_per_atom_in_ranges_from_the_fermi_level": {"−1.5 to 0 eV": 0.42, "−0.3 to 0 eV": 0.44, "0 to 0.3 eV": 0.43, "0 to 1.5 eV": 0.39}, "shares_at_the_fermi_level_percent": {"In 5p": 43, "Sn 5p": 25, "In 5s": 15, "Sn 5s": 5, "Ag 4d": 4, "the rest": 8}, "states_at_the_fermi_level_per_eV_per_atom_of_its_element": {"Ag 4d": 0.067, "In 5s": 0.13, "In 5p": 0.37, "Sn 5s": 0.086, "Sn 5p": 0.44}}, "ground_state": {"method": "r²SCAN", "program": "our DFT code", "energy_above_hull_meV_per_atom": 97, "magnetic_order": "none"}, "notes_on_the_results": {"notes": ["Within 1.5 eV of the Fermi level the density of states, per eV and atom and averaged over about 0.1 eV, is highest (0.49) at the lower end of that range. Within 1.5 eV of the Fermi level it is lowest (0.36) at +0.60 eV."]}, "run_times": {"this_property": ["Our DFT code, r²SCAN single point with density of states (4 atoms, 486 k-points, 3,468-point k-mesh for the density of states): 46 s on 4 vCPUs (Intel Xeon)."]}}